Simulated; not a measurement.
{"formula": "SrMg2Ga2N4", "space_group": "Cm", "property": "electric field gradients and quadrupole couplings", "method": {"name": "r²SCAN", "program": "dft", "known_error": "In our tests on 74 crystals, 83 quadrupole couplings of various elements lay typically 10% from the measured ones, and within 25% four times in five, though small ones can be far off."}, "notes": ["The gradients are for atoms at rest. Vzz is the tensor's principal value of largest size. A coupling is the size of eQVzz/h, for the isotope's tabulated quadrupole moment Q (Stone, IAEA, INDC(NDS)-0833, 2021). A site's number counts its element's sites in the structure's order.", "The remaining notes are on the crystal's structure and ground state.", "The gap in r²SCAN is typically 20 to 30% too narrow, by our tests."], "caution": "Some of these results are doubtful; see the notes after them.", "values": {"sites": {"Sr": {"Vzz_1e21_V_per_m2": -0.87, "asymmetry": 0.81, "isotope": "87Sr", "quadrupole_coupling_size_MHz": 6.39, "highest_NQR_line_MHz": 1.01}, "Mg1": {"Vzz_1e21_V_per_m2": 2.62, "asymmetry": 0.5, "isotope": "25Mg", "quadrupole_coupling_size_MHz": 12.6, "highest_NQR_line_MHz": 3.62}, "Mg2": {"Vzz_1e21_V_per_m2": 3.7, "asymmetry": 0.33, "isotope": "25Mg", "quadrupole_coupling_size_MHz": 17.8, "highest_NQR_line_MHz": 5.23}, "Ga1": {"Vzz_1e21_V_per_m2": -3.01, "asymmetry": 0.06, "Vzz_axis": "towards a neighbouring N", "isotope": "69Ga", "quadrupole_coupling_size_MHz": 12.5, "highest_NQR_line_MHz": 6.23}, "Ga2": {"Vzz_1e21_V_per_m2": 7.48, "asymmetry": 0.22, "Vzz_axis": "at 85° to its shortest bond (to N)", "isotope": "69Ga", "quadrupole_coupling_size_MHz": 30.9, "highest_NQR_line_MHz": 15.6}, "N1": {"Vzz_1e21_V_per_m2": 2.79, "asymmetry": 0.41, "isotope": "14N", "quadrupole_coupling_size_MHz": 1.38, "highest_NQR_line_MHz": 1.18}, "N2": {"Vzz_1e21_V_per_m2": 3.97, "asymmetry": 0.91, "isotope": "14N", "quadrupole_coupling_size_MHz": 1.96, "highest_NQR_line_MHz": 1.92}, "N3": {"Vzz_1e21_V_per_m2": 5.12, "asymmetry": 0.39, "isotope": "14N", "quadrupole_coupling_size_MHz": 2.53, "highest_NQR_line_MHz": 2.14}, "N4": {"Vzz_1e21_V_per_m2": -2.28, "asymmetry": 0.41, "isotope": "14N", "quadrupole_coupling_size_MHz": 1.13, "highest_NQR_line_MHz": 0.962}}}, "structure": {"cell": {"a": 11.745, "b": 3.339, "c": 8.31, "beta": 134.86}, "sites": [["Sr", "2a", 0, 0, 0], ["Mg", "2a", 0.1823, 0, 0.5488], ["Mg", "2a", 0.6424, 0, 0.8178], ["Ga", "2a", 0.3727, 0, 0.1779], ["Ga", "2a", 0.8181, 0, 0.4563], ["N", "2a", 0.2605, 0, 0.8577], ["N", "2a", 0.4048, 0, 0.6373], ["N", "2a", 0.5976, 0, 0.3474], ["N", "2a", 0.785, 0, 0.1925]], "relaxed_in": "r²SCAN", "starting_structure": "a calculated one from the Materials Project"}, "ground_state": {"method": "r²SCAN", "program": "dft", "energy_above_hull_meV_per_atom": 0, "magnetic_order": "none"}, "notes_on_the_results": {"notes": ["By Löwdin's projections, Ga1's p orbital along the axis of Vzz holds 0.58 electrons, and the two across it 0.53 each on average; Ga2's p orbital along the axis of Vzz holds 0.54 electrons, and the two across it 0.55 each on average. These counts move charge from anions to cations, so they compare only between sites with like neighbours, and to about 0.03 electron. In our tests an imbalance of under 0.2 electron followed the gradient poorly.", "Where the asymmetry is near 1, Vzz's sign and axis say little."]}, "run_times": {"this_property": ["r²SCAN single point with electric field gradients (9 atoms, 375 k-points): 19 s on 4 vCPUs (AMD EPYC).", "r²SCAN single point (9 atoms, 375 k-points): 15 s on 4 vCPUs (AMD EPYC).", "Together these used 2.3 vCPU-minutes."]}}